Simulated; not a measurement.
{"formula": "Rb2NaTlBr6", "space_group": "P2_1/c", "property": "Bader charges", "method": {"name": "r²SCAN+rVV10, with Bader's analysis of the density", "program": "our DFT code", "known_error": "In our tests on over 100 crystals, our DFT code's and VASP's mean charges of an element differed by 0.01 e in the median, and by about 0.3 e at most, in perchlorates, where our DFT code's match a calculation with all the electrons."}, "notes": ["A Bader charge is not an oxidation state: in a salt it's usually smaller, and in an alloy it also counts how the atoms share the space.", "Our own script averages the atoms' charges, and gives any maximum of the density on a bond between two like atoms of a non-metal or metalloid to those atoms.", "The values leave out spin–orbit coupling.", "The remaining notes are on the crystal's structure and ground state.", "The gap of a halide in r²SCAN+rVV10 is typically 25 to 35% too narrow, by our tests."], "caution": "The crystal's structure or ground state is in some doubt; see the notes after the results.", "values": {"mean_charges_e": {"Rb": 0.86, "Na": 0.87, "Tl": 1.18, "Br": -0.63}, "mean_basin_volumes_Å3": {"Rb": 28.8, "Na": 9.3, "Tl": 19.3, "Br": 40.6}}, "structure": {"cell": {"a": 7.557, "b": 7.943, "c": 13.345, "beta": 124.25}, "sites": [["Rb", "4e", 0.2252, 0.0755, 0.7513], ["Na", "2a", 0, 0, 0], ["Tl", "2d", 0.5, 0, 0.5], ["Br", "4e", 0.1593, 0.1887, 0.4601], ["Br", "4e", 0.2773, 0.704, 0.4647], ["Br", "4e", 0.3339, 0.0024, 0.2562]], "relaxed_in": "r²SCAN+rVV10", "starting_structure": "a calculated one from the Alexandria database"}, "ground_state": {"method": "r²SCAN+rVV10", "program": "our DFT code", "energy_above_hull_meV_per_atom": 6, "magnetic_order": "none"}, "notes_on_the_results": {"notes": ["The remaining notes are on the crystal's structure and ground state.", "Learned potentials relaxed some other structures of this formula and put them higher, and DFT didn't calculate them, so one may still be lower."]}, "run_times": {"this_property": ["Our DFT code, r²SCAN+rVV10 single point with Bader charges (20 atoms, 75 k-points): 10 s on 16 vCPUs (AMD EPYC)."]}}